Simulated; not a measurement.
{"formula": "Ca4Sb2O", "space_group": "I4/mmm", "property": "Seebeck coefficient against doping and temperature", "of": {"carriers": "electrons"}, "method": {"name": "Boltzmann equation at a constant relaxation time, on r²SCAN's bands with spin–orbit coupling and without rVV10", "program": "The DFT code and BoltzTraP2 26.3.1", "known_error": "In our only tests with gaps over 1 eV in r²SCAN, on three oxides and TiCoSb, whose gaps reach 2.2 eV, it fell short of all 14 measured coefficients, typically by a third. Our checks add no k-points between the lines that a note describes, so a value can occasionally be off by several times what they show, above all where many bands cross near an edge, as in a supercell."}, "notes": ["Each mass is that of one parabolic band with as many electrons and the same conductivity or Seebeck coefficient.", "The values without an axis are for grains of all orientations side by side.", "While one sign of carrier conducts, the coefficient depends on how the relaxation time changes with energy, and not on its length. The second set of values has scattering in proportion to the density of states, which in doped crystals missed measurements by more, nearly always falling short, and sometimes had the wrong sign.", "Doping only moves the Fermi level in the static crystal's bands, which is crude at 10²¹ per cm³. Phonon drag and polarons are left out, and whether the crystal can be so doped or so heated isn't calculated.", "The remaining notes are on the crystal's structure and ground state.", "The gap in r²SCAN+rVV10 is typically 20 to 30% too narrow, by our tests.", "With spin–orbit coupling a gap in r²SCAN+rVV10 is usually too narrow, so it needn't be nearer the real one than the gap without."], "caution": "Some of these results are doubtful; see the notes after them.", "structure": {"cell": {"a": 4.668, "c": 16.212}, "sites": [["Ca", "4c", 0, 0.5, 0], ["Ca", "4e", 0, 0, 0.1651], ["Sb", "4e", 0, 0, 0.3607], ["O", "2a", 0, 0, 0]], "relaxed_in": "r²SCAN+rVV10", "starting_structure": "a measured one from the Crystallography Open Database"}, "values": {"net_doping_per_cm3": [1e+18, 1e+19, 1e+20, 1e+21], "seebeck_coefficient_microvolt_per_K": {"300 K": [-346, -163, -49, null], "600 K": [-441, -249, -96, null], "900 K": [-501, -309, -142, null]}, "seebeck_coefficient_with_scattering_by_density_of_states_microvolt_per_K": {"300 K": [-297, -119, -18, null], "600 K": [-383, -191, -43, null], "900 K": [-434, -240, -70, null]}, "seebeck_coefficient_by_axis_microvolt_per_K": {"a": {"300 K": [-346, -163, -48, null], "600 K": [-440, -248, -96, null], "900 K": [-501, -308, -142, null]}, "c": {"300 K": [-354, -171, -54, null], "600 K": [-451, -258, -100, null], "900 K": [-504, -315, -143, null]}}, "conductivity_over_relaxation_time_1e18_per_ohm_m_s": {"300 K": [0.11, 1.0, 8.1, null], "600 K": [0.095, 0.93, 7.7, null], "900 K": [0.084, 0.83, 7.1, null]}, "conductivity_over_relaxation_time_by_axis_1e18_per_ohm_m_s": {"a": {"300 K": [0.15, 1.4, 11, null], "600 K": [0.13, 1.3, 10, null], "900 K": [0.11, 1.1, 9.6, null]}, "c": {"300 K": [0.026, 0.26, 2.4, null], "600 K": [0.025, 0.25, 2.3, null], "900 K": [0.024, 0.23, 2.1, null]}}, "undoped_seebeck_coefficient_microvolt_per_K": {"600 K": -195, "900 K": -134}, "undoped_seebeck_coefficient_with_scattering_by_density_of_states_microvolt_per_K": {"600 K": -590, "900 K": -409}, "undoped_seebeck_coefficient_by_axis_microvolt_per_K": {"a": {"600 K": -302, "900 K": -209}, "c": {"600 K": 382, "900 K": 266}}, "undoped_conductivity_over_relaxation_time_1e18_per_ohm_m_s": {"600 K": 0.00011, "900 K": 0.0062}, "undoped_conductivity_over_relaxation_time_by_axis_1e18_per_ohm_m_s": {"a": {"600 K": 0.00013, "900 K": 0.0079}, "c": {"600 K": 5e-05, "900 K": 0.0029}}, "undoped_carriers_of_each_sign_per_cm3": {"600 K": 680000000000000.0, "900 K": 4.5e+16}, "fermi_level_above_the_conduction_band_bottom_eV": {"300 K": [-0.04, 0.04, 0.21, null], "600 K": [-0.14, -0.01, 0.19, null], "900 K": [-0.26, -0.07, 0.16, null]}, "conductivity_mass_in_electron_masses": {"300 K": [0.27, 0.28, 0.35, null], "600 K": [0.3, 0.3, 0.36, null], "900 K": [0.34, 0.34, 0.4, null]}, "seebeck_mass_in_electron_masses": {"300 K": [0.32, 0.32, 0.35, null], "600 K": [0.33, 0.34, 0.37, null], "900 K": [0.36, 0.36, 0.41, null]}, "highest_power_factor_over_relaxation_time_1e10_W_per_m_K2_s": {"300 K": 2.8, "600 K": 8.8, "900 K": 22}, "doping_at_that_power_factor_per_cm3": {"300 K": 1e+19, "600 K": 6e+20, "900 K": 7e+20}, "seebeck_coefficient_at_that_power_factor_microvolt_per_K": {"300 K": -140, "600 K": -55, "900 K": -82}, "with_a_coefficient_of_at_least_100_microvolt_per_K": {"highest_power_factor_over_relaxation_time_1e10_W_per_m_K2_s": {"600 K": 7.5, "900 K": 16}, "doping_at_that_power_factor_per_cm3": {"600 K": 5e+19, "900 K": 3e+20}, "seebeck_coefficient_at_that_power_factor_microvolt_per_K": {"600 K": -136, "900 K": -101}}, "gap_of_these_bands_eV": 1.07}, "ground_state": {"method": "r²SCAN+rVV10", "program": "dft", "energy_above_hull_meV_per_atom": 0, "magnetic_order": "none"}, "notes_on_the_results": {"notes": ["The bands have a gap of 1.07 eV, against a gap of 1.25 eV without spin–orbit coupling.", "Within 0.3 eV of their bottom, the conduction bands have minima at the zone-boundary point k = (0, 0, 1) (one valley). Here k is in the reciprocal axes of the conventional cell. Valleys with a barrier of under 15 meV between them count as one. Where two bands cross, the interpolation can make the crossing look like a valley.", "The sums count the calculated bands' states within 1.2 eV of the band edges, with BoltzTraP2's limit on the Fermi function's argument (fd._FD_XMAX) set to 60. For the second set, our script finds the mean squared velocity at each energy in bins of 0.005 meV, on up to eight randomly shifted k-meshes.", "BoltzTraP2 interpolated the bands from 262 k-points that symmetry leaves distinct, and misses further points near the edges by about 1 meV. The crystal's lattice planes lie up to 8.1 Å apart, so each k-point near a band edge was put on a line of 12 across the zone, at right angles to those planes. As a check, the sums were repeated with lines of half as many, and with a Fourier series that is smoother from one line to the next, each time with other random shifts. That changes the given tables of Seebeck coefficients and conductivities by 2% or less, with a coefficient's size taken as at least 86 μV/K and at most 500.", "The undoped values hang on the gap, and the coefficient above all on the assumption that electrons and holes have the same relaxation time. At 600 and 900 K they hold only for a perfect crystal, since a real one's defects can outnumber so few carriers. At 300 K so few carriers cross the gap that they aren't given.", "A null Seebeck coefficient at one doping is where the Fermi level would lie over 0.5 eV beyond the gap, which wasn't calculated.", "The highest power factor is sought among the dopings of 10¹⁷ to 10²¹ per cm³ that give the coefficient the carriers' own sign, and leave the Fermi level within 0.5 eV of the gap. At 600 and 900 K it is still rising at one of those limits. At 600 and 900 K its coefficient is under 100 μV/K in size, so the carriers' own conduction of heat would leave a poor thermoelectric."]}, "run_times": {"this_property": ["r²SCAN single point, 2 runs (7 atoms): 6 s (75 k-points) and 7 s (243 k-points) on 4 vCPUs (Intel Xeon Platinum 8488C).", "r²SCAN single point with band energies, 5 runs (7 atoms, 75 k-points): from 4 s (bands at 5 k-points) to 8 s (bands at 55 k-points) on 4 vCPUs, summing to 29 s.", "r²SCAN+SOC single point with band energies, 3 runs (7 atoms, 75 k-points): from 9 s (bands at 30 k-points) to 15 s (bands at 48 k-points) on 16 vCPUs (AMD EPYC), summing to 37 s.", "r²SCAN+SOC single point with band energies, 2 runs (7 atoms, 75 k-points): 18 s (bands at 13 k-points) and 3.0 min (bands at 154 k-points) on 4 vCPUs.", "BoltzTraP2, band interpolation and Boltzmann transport, 3 runs (7 atoms, 9 bands): from 25 s (262 irreducible k-points) to 34 s (196 irreducible k-points) on 4 vCPUs (AMD EPYC), summing to 88 s.", "BoltzTraP2, band interpolation and search for valleys (7 atoms, 9 bands, 114 irreducible k-points): 5 s on 4 vCPUs (Intel Xeon).", "Together these used 32 vCPU-minutes."]}}